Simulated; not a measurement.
{"formula": "Sc3HfAs4", "space_group": "Cmmm", "property": "plasma frequency and Fermi velocity", "method": {"name": "r²SCAN", "program": "The DFT code and BoltzTraP2 26.3.1", "known_error": "In our tests on 28 metals, its plasma frequencies missed the measured ones by 13% in the median and were mostly too high, most of all in the magnets Fe and FeSn, at 1.7 and 2.6 times the measured."}, "notes": ["BoltzTraP2 interpolated the bands from 553 irreducible k-points. The sums over the Fermi surface are at 300 K, without spin–orbit coupling. The plasma frequency is Drude's, unscreened. All electrons are taken to have one mean free path λ, which isn't calculated. Correlations that make electrons heavier are left out."], "values": {"plasma_frequency_eV": 4.12, "rms_fermi_velocity_1e5_m_per_s": 7.63, "resistivity_times_mean_free_path_1e-16_ohm_m2": 22.3, "lowest_plasma_frequency_eV": 4.09, "highest_plasma_frequency_eV": 4.18, "resistivity_times_mean_free_path_along_best_axis_1e-16_ohm_m2": 21.8, "resistivity_times_mean_free_path_along_worst_axis_1e-16_ohm_m2": 22.7}, "structure": {"cell": {"a": 7.715, "b": 10.886, "c": 3.85}, "sites": [["Sc", "2a", 0, 0, 0], ["Sc", "4f", 0.25, 0.25, 0.5], ["Hf", "2b", 0.5, 0, 0], ["As", "4h", 0.2517, 0, 0.5], ["As", "4i", 0, 0.2511, 0]], "relaxed_in": "r²SCAN", "starting_structure": "a calculated one from the Alexandria database"}, "ground_state": {"method": "r²SCAN", "program": "dft", "energy_above_hull_meV_per_atom": 0, "magnetic_order": "none"}, "notes_on_the_results": {"notes": ["The plasma frequency is 4.18 eV along c, 4.09 along a and 4.09 along b, with a root mean square of 4.12. On their own k-mesh, these sums have 0.23 states per eV and atom at the Fermi level.", "The resistivity times λ is 21.8 × 10⁻¹⁶ Ω m² along c, 22.4 along a and 22.7 along b, with a harmonic mean of 22.3."]}, "run_times": {"this_property": ["r²SCAN single point with band energies (8 atoms, 250 k-points, bands at 88 k-points): 15 s on 4 vCPUs (AMD EPYC).", "r²SCAN single point with band energies, 4 runs (8 atoms, 250 k-points): from 9 s (bands at 230 k-points) to 14 s (bands at 553 k-points) on 16 vCPUs (AMD EPYC), summing to 46 s.", "BoltzTraP2, band interpolation and Boltzmann transport, 3 runs (8 atoms, 6 bands): from 4 s (88 irreducible k-points) to 5 s (553 irreducible k-points) on 4 vCPUs (AMD EPYC), summing to 13 s.", "Together these used 14 vCPU-minutes."]}}